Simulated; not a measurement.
{"formula": "Cu2ZnSnS4", "space_group": "Pmn2_1", "property": "point defect", "of": {"defect": "Zn vacancy"}, "method": {"name": "HSE06 supercell at one k-point, with the atoms held where r²SCAN left them after a search in PBEsol, and corrected for its size", "program": "VASP 6.6.1, with our DFT code for the band gap and the permittivities, and pydefect 0.10.1 for the correction", "known_error": "This sort of defect wasn't checked systematically, but donors' levels deeper than 0.1 eV were 0.3 eV from measured ones on average, and anion vacancies' 0.5 eV."}, "notes": ["Charges from +2 to −2 were calculated, in a supercell of 64 atoms whose images lie 11.9 Å apart. There, at one mean-value k-point, away from Γ, VASP relaxed 21 defect structures with PBEsol, and then, with r²SCAN, the best at each charge that the defect held. A relaxation stops, often at its first step in the second functional, once it is predicted to gain under 4 meV more in the first or 8 meV in the second, and that gain is counted. One that runs out of steps may have up to 50 meV left. The size correction (after Kumagai and Oba) uses a static permittivity of 9.9 to 11.2 by axis, from our DFT code's perturbation theory with r²SCAN. That functional gives this crystal a direct gap of only 0.39 eV, so the permittivity is a rough one, from a coarse k-mesh that avoids the points of high symmetry.", "VASP then ran HSE06 on three of the defect's structures and on the perfect cell, with the atoms held. Those are the states that were stable in r²SCAN or might become so, and the hybrid hasn't tested any other charge. The valence-band top is the perfect cell's highest level, moved by r²SCAN's step from its k-point to the true top, and the gap of 1.2 eV is HSE06's by our DFT code. These values leave out spin–orbit coupling, which hardly changes the ground state's gap.", "At a charge of 0 or above, the vacancy's holes can bond the anions around it in many ways. So further starting structures brought those anions together, or moved one towards the empty site. The most promising new structures, if any, were also relaxed in r²SCAN, and count where it finds them clearly lower. A still lower one isn't ruled out.", "The remaining notes are on the crystal's structure and ground state.", "A real form can lie above another if it is made at high pressure or temperature. DFT can also misrank two forms, as r²SCAN puts rutile above anatase, and hcp Co above bcc.", "r²SCAN puts Cu's and Ag's filled d levels too high, so such a compound's gap is typically 0.6 to 1.1 eV too narrow, and can close."], "caution": "Some of these results are doubtful; see the notes after them.", "structure": {"cell": {"a": 7.607, "b": 6.615, "c": 6.304}, "sites": [["Cu", "4b", 0.2508, 0.1683, 0], ["Zn", "2a", 0, 0.3341, 0.4953], ["Sn", "2a", 0, 0.664, 0.9957], ["S", "2a", 0, 0.3177, 0.867], ["S", "2a", 0, 0.671, 0.383], ["S", "4b", 0.2432, 0.1554, 0.3628]], "relaxed_in": "r²SCAN", "starting_structure": "a calculated one from the Materials Project"}, "values": {"host_band_gap_eV": 1.22, "stable_charges": [0, -1, -2], "further_charges_may_be_stable": true, "transition_levels": [{"charges": "0/-1", "above_valence_band_eV": null, "below_conduction_band_eV": null}, {"charges": "-1/-2", "above_valence_band_eV": null, "below_conduction_band_eV": null}]}, "ground_state": {"method": "r²SCAN", "program": "our DFT code", "energy_above_hull_meV_per_atom": 10, "magnetic_order": "none"}, "notes_on_the_results": {"notes": ["A carrier is widely spread in the hybrid. In so small a cell its exchange with itself and the size correction then make its level too deep, so that isn't settled. In our tests such acceptors came out 0.15 to 0.35 eV deeper than measured.", "As the Fermi level rises through the gap, the defect's charge goes from 0 to −1, then −2. (0/−1) isn't settled: at a charge of 0, a further hole may well be held like the one before it, but this method can't show by how much. (−1/−2) isn't settled, and came out 0.48 eV above the valence-band top and 0.75 eV below the conduction-band bottom. It isn't known whether the defect can turn positive.", "Counting from the valence-band top, the study from r²SCAN's energies, in the same gap, has (0/−1) not settled; (−1/−2) not settled. Not all of that study's levels are settled.", "At a charge of −2, its 4 nearest S (at first 2.35 Å away) move about 0.05 Å inwards. At a charge of −1, with one unpaired electron, its 4 nearest S (at first 2.35 Å away) move about 0.05 Å inwards.", "At a charge of −1 a carrier has a wide orbital, which in so small a cell gains up to 0.10 eV too much by exchange with itself, so it may be bound that much less.", "These further numbers aren't settled. By HSE06's own states, at 0, −1 and −2, (0/−1) lies 0.14 eV inside the valence band. The energy of so spread a hole depends on the cell. At its one k-point, the perfect crystal's highest filled level lies 0.14 eV below the valence-band top, and the hole gains up to 0.10 eV by exchange with itself.", "The study in r²SCAN has these doubts, which the hybrid hasn't tested. With the Fermi level at the conduction-band bottom, Cu on Zn's site and a distant vacancy of Cu together cost 0.6 eV less, so there this vacancy may turn into such a pair.", "The remaining notes are on the crystal's structure and ground state.", "Another structure of this formula, a measured one (COD 4328658) in space group I-4, lies 8 meV per atom below the crystal."]}, "run_times": {"this_property": ["Our DFT code, r²SCAN single point (16 atoms, 36 k-points): 27 s on 4 vCPUs (Intel Xeon).", "Our DFT code, HSE06 single point (16 atoms, 54 k-points): 2.9 min on 16 vCPUs (AMD EPYC).", "Our DFT code, r²SCAN single point with band energies (16 atoms, 64 k-points, bands at 4 k-points): 48 s on 4 vCPUs (Intel Xeon).", "Our DFT code, r²SCAN DFPT permittivity and Born charges with their ground state (16 atoms, 36 k-points): 5.3 min on 16 vCPUs (AMD EPYC).", "Our DFT code, r²SCAN DFPT Γ-point phonons with their ground state (16 atoms, 36 k-points): 75 min on 16 vCPUs (AMD EPYC).", "pydefect, finite-size charge corrections, 15 runs: 2 to 3 s each on 4 vCPUs (AMD EPYC), summing to 31 s.", "Its runs, timed or not, include those on the perfect crystal, and the semilocal search for the defect's structures."]}}